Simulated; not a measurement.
{"formula": "In", "space_group": "I4/mmm", "property": "dilute substitutional solute", "of": {"solute": "Ti"}, "method": {"name": "r²SCAN supercell, relaxed in a fixed cell and corrected for its strain", "program": "dft", "known_error": "In pure non-magnetic metals, plain r²SCAN missed 22 measured heats of solution by 0.13 eV on average and up to 0.5, 32 changes of volume by 0.6 Å³ and up to 3.8, with transition metals' the worst, and 18 bindings with a vacancy by 0.07 eV and up to 0.2, and all three heats at saturation were 0.3 to 0.7 eV too high."}, "notes": ["One atom of Ti took the place of one of In in a supercell of 48 atoms that repeats every 9.3 Å, and the atoms were relaxed in the fixed cell.", "No site between the atoms was calculated. Each relaxation kept its starting symmetry, so a lower form with less would have been missed. Zero-point motion and the entropy of vibrations are left out."], "structure": {"cell": {"a": 3.286, "c": 4.872}, "sites": [["In", "2a", 0, 0, 0]], "relaxed_in": "r²SCAN", "starting_structure": "a measured one from the Crystallography Open Database"}, "values": {"replaces": "In", "heat_of_solution_from_its_element_eV": 0.23, "heat_of_solution_at_saturation_eV": 1.11, "change_of_volume_Å3_per_solute_atom": -18.1, "solute_moment_μB": 1.5, "strongest_binding_with_a_neighbouring_vacancy_eV": null}, "ground_state": {"method": "r²SCAN", "program": "dft", "energy_above_hull_meV_per_atom": 0, "magnetic_order": "none"}, "notes_on_the_results": {"notes": ["With a vacancy of In at 3.37 Å, a check fails. Of the 24 atoms over 5.7 Å away, it moves 15 by more than the 0.5 Å that is allowed. The largest such move is In's 1.97 Å, so the supercell may be too small for it, or the crystal unstable. With the atom put back, the supercell doesn't return to the crystal's state, but stays 0.57 eV above it. So any figure below for the binding energy is only as calculated, and doesn't count as a value.", "Its heat of solution is 0.23 eV, counted from ω-Ti (space group P6/mmm, lower in r²SCAN than its usual form). At saturation the heat is 1.11 eV, with a chemical potential, counted from the element at 0 K, of −0.88 eV for Ti, in equilibrium with solid Ti₂In₅ from the Materials Project. The higher that is, the less dissolves.", "Relaxing moves the nearest atoms: 12 In by 0.12 Å inwards on average. By the cell's stress and the host's bulk modulus, each atom of Ti would shrink the crystal by 18.1 Å³, or 69% of a mean atom's volume. For the fixed cell's strain, 0.02 eV has been taken off its energy there. For so large a misfit, larger cells changed the heats by up to 0.2 eV in our tests. The Ti has a moment of 1.47 μB. A real solute's may fluctuate or be screened, which this calculation can't show, and its size and heat depend on it. The cell has a net moment of 1.77 μB, along the solute's.", "Its binding energy with a vacancy of In at 3.37 Å is 0.14 eV, so they attract. There the Ti moves 0.20 Å away from the empty site. With other neighbours it is 0.07 eV for In at 3.29 Å. Each is counted from the solute and the vacancy in cells of their own, with every cell corrected for its strain."]}, "run_times": {"this_property": ["Choice of a supercell: 3 s on 16 vCPUs (Intel Xeon).", "r²SCAN single point, 3 runs (1 atom, 6,144 k-points): 31 to 36 s each on 4 vCPUs (AMD EPYC), summing to 1.7 min.", "r²SCAN single point, 9 runs: from 38 s (48 atoms, 18 k-points, spin-polarised) to 10 min (47 atoms, 128 k-points, spin-polarised) on 16 vCPUs (AMD EPYC), summing to 24 min.", "r²SCAN relaxation in a fixed cell, 10 runs (18 k-points): from 23 s (48 atoms, 5 steps) to 3.0 min (48 atoms, 18 steps) on 16 vCPUs (AMD EPYC), summing to 15 min.", "Together these used 11 vCPU-hours.", "Its runs, timed or not, include those on the perfect crystal, but not any shared ones behind its elements' energies and its competing phases."]}}